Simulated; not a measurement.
{"kind": "the pinning of a ferroelectric domain wall by a point defect", "material": "HfO₂", "phase": "the polar orthorhombic phase (Pca2₁), with its long axis a, its polar and spacer layers of oxygen stacked along b, and its polar axis c. Its non-polar parent is taken as the cubic fluorite", "condition": "on its own relaxed lattice", "wall": "180° wall on (010), with the tetragonal pattern reversed and the polar layers in register, which is locally Pbca", "domains": "B is A under the operation (a,b,−c) about a cation's site of the cubic fluorite. The tetragonal pattern is the oxygen columns' alternating shift along a.", "route": "As the wall moves, the threefold oxygens pass through the cations' plane, into the next tetrahedron along c. A layer that is half switched shears towards the monoclinic phase, and isn't counted as a form of this wall.", "defect": "N in place of O, with a charge of −1", "site": "at (0.25, 0.25, 0.25) of the non-polar parent's cell. The oxygen's site has 4 cation neighbours in A and 4 in B", "method": "Plane-wave PAW DFT at 0 K, with no applied field and no zero-point energy, in our DFT code, whose builds are named with the runs below. The main method is r²SCAN+rVV10, on whose forces the structures were relaxed. The periodic cell has 168 sites and two walls, and is 35 Å long. Its vectors are held at the clean cell's, midway through a step. The defect repeats every 7.3 Å along the wall, one to 53 Å², and every energy is for that area. A uniform background balances its charge, with no correction. Its images make a charged sheet, whose field can attract a wall that is more polarisable than a domain. One wall was put at 4 places, 5.0 Å apart. At each, the defect began on its own site, wherever the switching had carried that, and its diffusion wasn't searched. Deep in a domain the defect lies 10.0 Å or more from either wall. Each time DFT relaxed it, the learned potential PET-MAD then relaxed 11 shaken copies, and DFT tried the lowest other forms that it found, and those from the wall's other places, if any. PET-MAD also relaxed up to 12 starts each time with one nearby oxygen moved by about 1 Å. DFT tried up to three low forms from those, and any like forms from the other places, short of a hop, which lowered none of the structures. A wall's stated distance leaves out any slide or lean of under a fifth of a step. At its lowest place, the host's moves and any empty site count from a clean cell whose wall lies only about there, which can shift them by 0.1 Å or more. A climbing elastic band joins each place to the next. It began on the clean wall's path, and on another too where PET-MAD found a lower one from other orders of the moving rows. The values in r²SCAN, PBEsol, LDA and HSE06 are single points on the main method's structures, stretched to each one's own lattice, which tend to agree better than separate relaxations would. Our DFT code's energies are on a shifted 2×2×1 k-mesh, at a cutoff of 540 eV (510 in HSE06). Its search for lower electronic states was on for each of those points, which were closed shells, without spin.", "numerical_checks": "For 55 cases in AlN, GaN and ZnO, a cell of 1.5 or 2 times the area, with longer columns, changed 54 bindings by 0.012 eV on average (7% of their mean size, and 0.15 eV at most, though some under 0.04 eV rose by half or more), and one by 0.22 eV, or 46% (GaN's N vacancy with a charge of +3, which took another form in the wider cell). But the barrier through the defect, less the clean wall's, fell in 46 of the 47 that have one, on average by about 100% of its mean size, and in nine enough to change its sign. For three defects in PbTiO₃, at 2.25 times the area, those two changes were 27% and 87%. For six at HfO₂'s Pbca wall, at twice the area, they were 7% and 104%, and for a charged vacancy the second changed sign. At another of HfO₂'s (010) walls three bindings fell by 8 to 38%, most for a charged vacancy that had held the wall partway through a step. So barriers, and such bindings, hold only for the cell that is named. Other walls of fluorites, and the niobates, hadn't been compared so. In 16 cases VASP's bindings on the same structures differed by 4% on average. Three times as many shaken copies changed none of 15 defects in AlN, HfO₂ and PbTiO₃ by over 1 meV, but shakes can miss a lower form altogether. Only fluorites can have had such starts, and the method says if they did. ", "series": ["The 180° wall on (010), with the tetragonal pattern reversed and the polar layers in register, which is locally Pbca, moving so that the threefold oxygens pass through the cations' plane, into the next tetrahedron along c, in HfO₂, on its own relaxed lattice, with a defect at (0.25, 0.25, 0.25) of the non-polar parent's cell, in a supercell of 168 sites, changing the defect", "The 180° wall on (010), with the tetragonal pattern reversed and the polar layers in register, which is locally Pbca, moving so that the threefold oxygens pass through the cations' plane, into the next tetrahedron along c, in HfO₂, with N in place of O, with a charge of −1, at (0.25, 0.25, 0.25) of the non-polar parent's cell, changing the biaxial strain", "The 180° wall on (010), with the tetragonal pattern reversed and the polar layers in register, which is locally Pbca, moving so that the threefold oxygens pass through the cations' plane, into the next tetrahedron along c, with N in place of O, with a charge of −1, at (0.25, 0.25, 0.25) of the non-polar parent's cell, in a supercell of 168 sites, changing the crystal"], "lab_check": "No measured wall energy, barrier or binding energy was found for HfO₂ or ZrO₂, so these values are unchecked. Of the first twelve 180° walls calculated in Hf₀.₅Zr₀.₅O₂, the main method's lowest is the one that is locally Pbca, which is the one that has been imaged (PMC8814215). That is a weak test, since earlier calculations agree. A preprint's line scans find more La at two of HfO₂'s walls than in the domains (arXiv:2603.15041), and our mark, set beforehand, was that La paired with a vacancy binds by over 0.05 eV at more than half of the walls. It does so at four of the six that were calculated, one of them by only 0.07 eV, and the other two give no binding, since the vacancy hops. That too is weak, as it tests only a sign, and our rule for telling a hop was settled after those runs.", "frame": "The wall lies in the xy plane, with the domain A above it and B below, and a step moves it upwards, so that B grows. From the non-polar parent, A's cations are shifted against its anions towards +x, and B's towards −x, and at a 90° wall both towards +z as well. A row is a line of atoms along x.", "meanings": "The binding energy is how far the lowest of the wall's places lies below the defect deep in the domain that it prefers. It's about zero or negative for a defect that repels the wall. It's counted from the named site, and another may be far lower even in a domain. The highest climb is the largest rise from any place to a later one as the wall passes, where steps beyond those calculated are taken to have the clean barrier.", "binding_energy_eV": {"r²SCAN+rVV10": 0.009, "r²SCAN": 0.009, "PBEsol": 0.008, "LDA": 0.007, "HSE06": 0.017}, "energy_deep_in_B_less_that_deep_in_A_eV": {"r²SCAN+rVV10": 0.0, "r²SCAN": 0.0, "PBEsol": 0.0, "LDA": 0.0, "HSE06": 0.001}, "clean_wall's_barrier_eV": {"r²SCAN+rVV10": 0.826, "r²SCAN": 0.856, "PBEsol": 0.806, "LDA": 0.84, "HSE06": 0.93}, "barrier_of_the_step_through_the_defect_upwards_and_downwards_eV": {"r²SCAN+rVV10": [0.853, 0.863], "r²SCAN": [0.89, 0.89], "PBEsol": [0.837, 0.844], "LDA": [0.865, 0.879], "HSE06": [0.968, 0.96]}, "highest_climb_to_pass_the_defect_upwards_and_downwards_eV": {"r²SCAN+rVV10": [0.934, 0.938], "r²SCAN": [0.962, 0.966], "PBEsol": [0.908, 0.912], "LDA": [0.943, 0.948], "HSE06": [1.035, 1.046]}, "agreement": "Every method puts the defect's binding energy to the wall within 0.02 of zero. The methods agree on the sign of the barrier of the step through the defect, as the mean of its two directions, less the clean wall's, and span 6% of the largest value. The methods agree on the sign of the highest climb to pass the defect, in the harder direction, less the clean wall's barrier, and span 9% of the largest value.", "as_the_wall_passes": {"states": ["defect deep in A", "wall 5.0 Å below the defect", "top of band 1", "wall 0.0 Å below the defect", "top of band 2", "wall 5.0 Å above the defect", "top of band 3", "wall 10.0 Å above the defect", "defect deep in B"], "energies_eV": {"r²SCAN+rVV10": [0.0, -0.004, 0.93, 0.001, 0.854, -0.009, 0.844, 0.0, 0.0], "r²SCAN": [0.0, -0.006, 0.957, -0.009, 0.881, -0.009, 0.875, 0.0, 0.0], "PBEsol": [0.0, -0.005, 0.904, -0.002, 0.836, -0.008, 0.826, 0.0, 0.0], "LDA": [0.0, -0.002, 0.941, 0.007, 0.872, -0.007, 0.859, 0.0, 0.0], "HSE06": [0.0, -0.006, 1.029, -0.017, 0.951, -0.009, 0.951, 0.001, 0.001]}}, "in_r²SCAN+rVV10": {"clean_wall_energy_mJ_per_m2": -39, "single_domain": {"lattice_Å": {"a": 5.231, "b": 5.018, "c": 5.043}, "change_of_polarisation_as_the_wall_passes_by_Berry_phases_µC_per_cm2": 136.1}, "deep_in_A": {"N in place of O": {"distances_to_the_nearest_counter_ions_Å": [2.08, 2.1, 2.15, 2.15], "Bader_charge": -1.73}, "furthest_move_of_a_host_atom": "Hf, by 0.07 Å"}, "deep_in_B": {"N in place of O": {"distances_to_the_nearest_counter_ions_Å": [2.08, 2.1, 2.15, 2.15], "Bader_charge": -1.73}, "furthest_move_of_a_host_atom": "O, by 0.07 Å"}, "at_the_lowest_of_the_wall's_places": {"N in place of O": {"distances_to_the_nearest_counter_ions_Å": [2.08, 2.1, 2.15, 2.15], "Bader_charge": -1.73}, "furthest_move_of_a_host_atom": "Hf, by 0.07 Å"}}, "from_the_last_filled_level_to_the_first_empty_one_on_the_k-mesh_deep_in_A_deep_in_B_and_at_the_lowest_place_eV": {"about": "The charged sheet bends the bands across this cell, which can narrow these by 1 eV or more, and in a squat cell its images can widen them. So they're neither the crystal's gap nor a lone defect's level.", "r²SCAN+rVV10": [4.02, 4.02, 4.02], "HSE06": [4.98, 4.98, 4.98], "with_the_walls_and_no_defect": {"r²SCAN+rVV10": 5.1, "HSE06": 6.25}}, "structure_in_r²SCAN+rVV10": {"about": "The atoms within 3.9 Å of the defect at the lowest of the wall's places, in Å from it.", "atoms": ["N 0.000 0.000 0.000", "Hf -1.240 1.406 0.905", "Hf 1.239 1.057 -1.332", "Hf -1.238 -1.152 -1.322", "Hf 1.238 -1.501 0.909", "O 2.559 -0.118 -0.005", "O 0.572 -0.671 -2.411", "O -2.569 -0.106 -0.008", "O -0.008 -2.645 -0.459", "O 0.001 2.661 -0.422", "O 0.617 1.950 1.934", "O 0.638 -0.701 2.721", "O -1.972 0.559 -2.379", "O -1.907 0.604 2.683", "O -1.910 -2.014 1.910", "O 2.513 2.498 -0.406", "O -2.529 2.504 -0.452", "O 0.568 1.938 -3.085", "O 2.514 -2.727 -0.452", "O -2.530 -2.733 -0.406", "O 0.595 -3.290 1.904"]}, "run_times": ["r²SCAN+rVV10 relaxation of the unit cell in our DFT code, with starts or steps proposed by the learned potential PET-MAD, and its Berry phases (12 atoms): 73 s on 8 vCPUs (AMD EPYC).", "r²SCAN+rVV10 relaxations and elastic bands of a clean wall in our DFT code, with starts or steps proposed by the learned potential PET-MAD (84 atoms): 2,595 s on 8 vCPUs (AMD EPYC).", "r²SCAN+rVV10 single points in our DFT code, with a search for lower electronic states, 2 runs (84 to 168 atoms): 558 to 1,245 s each on 8 vCPUs (AMD EPYC).", "r²SCAN+rVV10 relaxations and elastic bands of the clean wall in the defect's cell, in our DFT code, with starts or steps proposed by the learned potential PET-MAD (168 atoms): 2,444 s on 16 vCPUs (AMD EPYC).", "r²SCAN+rVV10 relaxations of the defect with the wall at one place, in our DFT code, with starts or steps proposed by the learned potential PET-MAD, 6 runs (168 atoms): 221 to 321 s each on 8 vCPUs (AMD EPYC).", "r²SCAN+rVV10 relaxations in our DFT code, where the defect's forms at the wall's places differed, from each other's: 5 s on 8 vCPUs (AMD EPYC).", "a search by the learned potential PET-MAD for forms of the defect with one anion moved far, and r²SCAN+rVV10 relaxations in our DFT code of any low ones, 6 runs: 54 to 178 s each on 16 vCPUs (Intel Xeon, Intel Xeon 6975P-C, Intel Xeon Platinum 8259CL).", "r²SCAN+rVV10 elastic bands of one step of the wall, in our DFT code, with starts or steps proposed by the learned potential PET-MAD, 3 runs (168 atoms): 1,539 to 1,883 s each on 8 vCPUs (AMD EPYC).", "r²SCAN relaxation of the unit cell in our DFT code, with starts or steps proposed by the learned potential PET-MAD, and its Berry phases (12 atoms): 61 s on 8 vCPUs (AMD EPYC).", "r²SCAN single points in our DFT code, with a search for lower electronic states (168 atoms): 1,211 s on 8 vCPUs (AMD EPYC).", "PBEsol relaxation of the unit cell in our DFT code, with starts or steps proposed by the learned potential PET-MAD, and its Berry phases (12 atoms): 63 s on 8 vCPUs (AMD EPYC).", "PBEsol single points in our DFT code, with a search for lower electronic states, 2 runs (168 atoms): 417 to 565 s each on 8 vCPUs (AMD EPYC).", "LDA relaxation of the unit cell in our DFT code, with starts or steps proposed by the learned potential PET-MAD, and its Berry phases (12 atoms): 55 s on 8 vCPUs (AMD EPYC).", "LDA single points in our DFT code, with a search for lower electronic states, 2 runs (168 atoms): 275 to 531 s each on 8 vCPUs (AMD EPYC).", "HSE06 relaxation of the unit cell in our DFT code, with starts or steps proposed by the learned potential PET-MAD (12 atoms): 63 s on 8 vCPUs (AMD EPYC).", "HSE06 single points in our DFT code, with a search for lower electronic states, 2 runs (168 atoms): 107 to 198 s each on one H200.", "r²SCAN+rVV10 single points in our DFT code, with a search for lower electronic states (168 atoms): 1,453 s on 16 vCPUs (AMD EPYC).", "r²SCAN single points in our DFT code, with a search for lower electronic states (168 atoms): 1,254 s on 16 vCPUs (AMD EPYC)."]}